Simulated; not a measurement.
{"formula": "SrTiIrO6", "space_group": "P312", "property": "magnetic ordering temperature, exchange couplings and magnons", "method": {"name": "r²SCAN linear response, with a classical Monte Carlo", "program": "The DFT code and UppASD 6.0.2", "known_error": "On insulators it came within a fifth of the measured ordering temperature for 10 of 16 in our first test, but within a quarter for only 3 of 11 in a second, where it gave 0.5 to 5 times the measured one."}, "notes": ["These values belong to the calculated collinear order, which may well not be the real one, and another order would have others.", "The spins are turned slightly, with all the electrons free to relax, and the energy is mapped on E = −Σ J e·e over pairs of unit vectors, so a positive J favours parallel spins.", "The response is on a k-mesh of 135 points, with 192 empty bands and a smearing of 0.05 eV.", "The model leaves out anisotropy, which can hold a collinear order against a small gain.", "The Curie–Weiss temperature is much rougher than an ordering temperature, and can have the wrong sign where couplings compete.", "A coupling's neighbours are the number of such pairs that an atom of its first site has, on average.", "With the same couplings, quantum spins S would have mean-field and Curie–Weiss temperatures (S + 1)/S times as large as these classical ones.", "The values leave out spin–orbit coupling.", "The remaining notes are on the crystal's structure and ground state.", "With spin–orbit coupling a gap in r²SCAN is usually too narrow, so it needn't be nearer the real one than the gap without.", "The magnetic orders were compared without spin–orbit coupling, which is strong on Ir, and can change which is lowest.", "r²SCAN can choose the wrong magnetic order, or give one to a crystal that really has none."], "caution": "Some of these results are doubtful; see the notes after them.", "structure": {"cell": {"a": 5.158, "c": 5.371}, "sites": [["Sr", "1a", 0, 0, 0], ["Ti", "1d", "1/3", "2/3", 0.5], ["Ir", "1f", "2/3", "1/3", 0.5], ["O", "6l", 0.3787, 0.0051, 0.6996]], "relaxed_in": "r²SCAN", "starting_structure": "a calculated one from the Alexandria database"}, "values": {"neel_temperature_K": null, "mean_field_temperature_K": null, "curie_weiss_temperature_K": -183, "model_keeps_the_order": false, "magnon_bandwidth_meV": null, "mean_spins_with_what_they_induce_μB": {"Ir": 2.86}, "chief_couplings": [{"pair": "Ir–Ir", "distance_Å": 5.16, "neighbours": 6, "spins": "67% opposed", "J_meV": -6.45}, {"pair": "Ir–Ir", "distance_Å": 5.37, "neighbours": 2, "spins": "opposed", "J_meV": -2.38}, {"pair": "Ir–Ir", "distance_Å": 7.45, "neighbours": 6, "spins": "33% opposed", "J_meV": -0.59}, {"pair": "Ir–Ir", "distance_Å": 7.45, "neighbours": 6, "spins": "33% opposed", "J_meV": 0.07}]}, "ground_state": {"method": "r²SCAN", "program": "dft", "energy_above_hull_meV_per_atom": 39, "magnetic_order": "antiferromagnetic", "kind_of_order_is_decided_in_this_method": false}, "notes_on_the_results": {"notes": ["In this calculation it is an insulator. The moment on O (0.18 μB) counts as induced, and not as a spin.", "All of one atom's couplings add up to: Ir +17.9 meV. In such a sum each counts as positive where it favours this order. The model fades them out between 7 and 14 Å, and each sum is of the faded ones, though the chief couplings are given whole. Pairs that the crystal's symmetry relates have different couplings in this order, which no Heisenberg model on a rigid lattice would give. The couplings are therefore averaged, and then add up to: Ir +16.6 meV. In the model, parallel spins lie 32 meV per spin above this order, with the structure held.", "Cooled in UppASD, the model ends in a spiral or canted state, 3.5 meV per spin below this order. That gain is 29.5% of the cooled state's energy. In that state the Ir–Ir pairs at 5.16 Å that are parallel in this order have a mean cosine of −0.50, and the Ir–Ir pairs at 5.16 Å that are opposed in this order have a mean cosine of −0.50. That is for the averaged couplings. With those that were calculated, a small turn lowers this order's energy markedly, so a canted state or another order may lie lower.", "In a classical Monte Carlo (UppASD) the cooled state orders at 48 K, against 91 K in mean field. Since that state isn't the collinear order that was calculated, neither of its temperatures is given as a value. Couplings from small turns may not hold so far from the calculated order, so they suggest only that turning some spins would lower it.", "In our tests this response put near neighbours' couplings up to about 4 meV too far in favour of the order that it started from. With couplings as weak as these, that can decide whether the order is stable, and raise its temperature and its magnons' energies and speeds.", "The remaining notes are on the crystal's structure and ground state.", "The magnetic order is undecided, since the states that were compared may fill their orbitals differently.", "Without a U, the gap in r²SCAN of a compound with moments on an open d shell can be several times too narrow."]}, "run_times": {"this_property": ["r²SCAN single point (18 atoms, 72 k-points, spin-polarised, light settings): 10 s on 16 vCPUs (AMD EPYC).", "r²SCAN single point with exchange couplings (18 atoms, 135 k-points, spin-polarised): 5.9 min on 16 vCPUs (AMD EPYC).", "UppASD, classical Heisenberg Monte Carlo temperature scan with the model's ground state (2 spins and 94 couplings per cell, supercells of some thousands of spins): 2.0 min on 16 vCPUs (AMD EPYC).", "Together these used 2.2 vCPU-hours."]}}